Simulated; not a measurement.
{"formula": "ScZrBi", "space_group": "P4/nmm", "property": "electron–phonon coupling and superconductivity", "method": {"name": "Harmonic phonons and their coupling to the electrons by linear response in r²SCAN, without spin–orbit coupling, and then the isotropic Eliashberg equations, with an assumed μ* of 0.13, the conventional value (arXiv:cond-mat/9604124), which we take at the phonons' root mean square energy", "program": "dft", "known_error": "In our tests on 39 superconductors it gave 0.3 to 5.5 times the measured transition temperature, and typically 1.3 times, on 20 its λ was typically 1.5 times the value inferred from experiment, and a few metals that hardly superconduct, or don't, got transitions of up to 12 K."}, "notes": ["The mesh of phonons stands for a supercell 12 Å wide. The electrons' smearing of 0.4 eV, with which the phonons were calculated, can hide a weak charge-density wave. For the sums over the Fermi surface, the phonons and their coupling were interpolated onto a much denser mesh.", "Spin fluctuations are left out, and if they are strong here they would lower the transition, or remove it. Spin–orbit coupling is left out, which may matter with Bi.", "Our own script gets the gap at 0 K, which is Δ and not 2Δ, from the isotropic transition by Mitrović's fit, the coherence length from that gap, and the penetration depth from λ and the plasma energy, as means over directions for a crystal without defects."], "caution": "Some of these results are doubtful; see the notes after them.", "structure": {"origin_choice": 2, "cell": {"a": 4.286, "c": 7.978}, "sites": [["Sc", "2c", 0.25, 0.25, 0.3391], ["Zr", "2a", 0.75, 0.25, 0], ["Bi", "2c", 0.25, 0.25, 0.7157]], "relaxed_in": "r²SCAN", "starting_structure": "a calculated one from the Alexandria database"}, "values": {"electron_phonon_coupling_lambda": 0.46, "lambda_by_the_element_that_moves": {"Sc": 0.13, "Zr": 0.16, "Bi": 0.17}, "three_lowest_branches_share_of_lambda_percent": 35, "most_strongly_coupled_share_of_the_zone_that_gives_half_of_lambda_percent": 42, "superconducting_temperature_K": 0.51, "superconducting_temperature_at_other_mu_star_K": {"0.10": 1.0, "0.16": 0.22}, "superconducting_temperature_anisotropic_K": 0.56, "superconducting_temperature_by_mcmillans_formula_K": 0.64, "superconducting_temperature_by_allen_and_dynes_formula_K": 0.65, "superconducting_gap_meV": 0.078, "london_penetration_depth_nm": 73, "coherence_length_nm": 620, "sommerfeld_coefficient_with_phonon_enhancement_mJ_per_K2_per_mol_of_formula_units": 8.8, "states_of_both_spins_at_fermi_level_per_eV_per_atom": 0.86, "plasma_energy_eV": 3.3, "root_mean_square_fermi_speed_1e6_m_per_s": 0.34, "coupling_weighted_logarithmic_mean_phonon_energy_meV": 12, "coupling_weighted_root_mean_square_phonon_energy_meV": 16, "lambda_times_mean_square_phonon_energy_meV2": 120, "phonon_energy_below_which_half_of_lambda_lies_meV": 15, "highest_phonon_energy_meV": 29}, "ground_state": {"method": "r²SCAN", "program": "dft", "energy_above_hull_meV_per_atom": 4, "magnetic_order": "none"}, "notes_on_the_results": {"notes": ["The anisotropic transition temperature is from equations that let the gap vary over the Fermi surface, and follow the density of states away from the Fermi level. At a quarter of that temperature, the middle 90% of the states at the Fermi level have gaps of 0.069 to 0.096 meV, a spread of 33% of their mean. With a transition under 1 K, that spread is unsure, and isn't among the values.", "With an eighth of the points on the mesh for the Fermi surface, λ comes out 1% lower, and the transition within 0.1 K. The full mesh's density of states is within 3% of the converged one. The phonons' own mesh wasn't refined. At q = (0, 0, 0.5), q = (0.5, 0, 0.5) and q = (0.5, 0.5, 0.5) in the reciprocal axes of the cell that is given, where a distortion would double the primitive cell, the phonons are merely interpolated, so an instability there could be missed."]}, "run_times": {"this_property": ["r²SCAN single point, 2 runs (6 atoms): 7 s (64 k-points) and 17 s (576 k-points) on 4 vCPUs (Intel Xeon).", "r²SCAN relaxation (6 atoms, 294 k-points, 2 steps): 14 s on 4 vCPUs (Intel Xeon).", "r²SCAN DFPT electron–phonon coupling with its ground state, Boltzmann resistivity and Eliashberg equations (6 atoms, 216 k-points, 8-point q-mesh, 8,000-point fine k- and q-mesh): 58 min on 16 vCPUs (Intel Xeon).", "Together these used 15 vCPU-hours."]}}